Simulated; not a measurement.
{"formula": "CaSi2", "space_group": "R-3m", "property": "electric field gradients and quadrupole couplings", "method": {"name": "r²SCAN", "program": "dft", "known_error": "In our tests on 74 crystals, 83 quadrupole couplings of various elements lay typically 10% from the measured ones, and within 25% four times in five, though small ones can be far off."}, "notes": ["The gradients are for atoms at rest. Vzz is the tensor's principal value of largest size. A coupling is the size of eQVzz/h, for the isotope's tabulated quadrupole moment Q (Stone, IAEA, INDC(NDS)-0833, 2021)."], "caution": "Some of these results are doubtful; see the notes after them.", "structure": {"cell": {"a": 3.837, "c": 15.823}, "sites": [["Ca", "3a", 0, 0, 0], ["Si", "6c", 0, 0, 0.197]], "relaxed_in": "r²SCAN", "starting_structure": "a calculated one from the Materials Project"}, "values": {"sites": {"Ca": {"Vzz_1e21_V_per_m2": -1.55, "asymmetry": 0.0, "Vzz_axis": "along c (towards a neighbouring Si)", "isotope": "43Ca", "quadrupole_coupling_size_MHz": 1.53, "highest_NQR_line_MHz": 0.328}, "Si": {"Vzz_1e21_V_per_m2": -2.87, "asymmetry": 0.0}}}, "ground_state": {"method": "r²SCAN", "program": "dft", "energy_above_hull_meV_per_atom": 0, "magnetic_order": "none"}, "notes_on_the_results": {"notes": ["At Si, a coarser mesh of k-points may change the gradient by up to a quarter, or by 0.04 × 10²¹ V/m² where it is small."]}, "run_times": {"this_property": ["r²SCAN single point with electric field gradients (3 atoms, 16,384 k-points): 4 s on 16 vCPUs (AMD EPYC).", "r²SCAN single point with electric field gradients (3 atoms, 6,615 k-points): 5 s on 4 vCPUs (AMD EPYC).", "Together these used 84 vCPU-seconds."]}}